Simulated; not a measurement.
{"formula": "FeRu6Al5", "space_group": "Cmmm", "property": "electric field gradients and quadrupole couplings", "method": {"name": "r²SCAN", "program": "dft", "known_error": "In our tests on 74 crystals, none a known magnet or with a U, 83 quadrupole couplings lay typically 10% from the measured ones, but small ones can be far off, and in four salts with nearly degenerate d orbitals Fe's Mössbauer splittings were mostly 1.6 to 3 times too large."}, "notes": ["The gradients are for atoms at rest. Vzz is the tensor's principal value of largest size. A coupling is the size of eQVzz/h, for the isotope's tabulated quadrupole moment Q (Stone, IAEA, INDC(NDS)-0833, 2021). A site's number counts its element's sites in the structure's order.", "The gradients are those of the magnetic state, whose order, uneven filling of the orbitals or slight distortion can give a site a gradient or an asymmetry that the structure's symmetry forbids. Where it makes a site's atoms differ, the largest is given. An NQR line leaves out the hyperfine field of that order, which would split it.", "The remaining notes are on the crystal's structure and ground state.", "r²SCAN puts the magnetic metals Cr, Fe and Co too low in energy beside many of their compounds, so one that has been made can seem unstable, most of all where that element is among its competing phases.", "r²SCAN can give a metal moments that are too large, or that the real one lacks, and can choose the wrong order."], "caution": "Some of these results are doubtful; see the notes after them.", "structure": {"cell": {"a": 4.208, "b": 12.625, "c": 5.95}, "sites": [["Fe", "2a", 0, 0, 0], ["Ru", "4l", 0, 0.5, 0.2463], ["Ru", "8n", 0, 0.1649, 0.2498], ["Al", "2d", 0, 0, 0.5], ["Al", "4i", 0, 0.3324, 0], ["Al", "4j", 0, 0.3342, 0.5]], "relaxed_in": "r²SCAN", "starting_structure": "a guess, made by putting other elements into another crystal's structure, and relaxing or resizing it with learned potentials"}, "values": {"sites": {"Fe": {"Vzz_1e21_V_per_m2": null}, "Ru1": {"Vzz_1e21_V_per_m2": -2.62, "asymmetry": 0.49, "isotope": "101Ru", "quadrupole_coupling_size_MHz": 29.1, "highest_NQR_line_MHz": 8.36}, "Ru2": {"Vzz_1e21_V_per_m2": 2.25, "asymmetry": 0.26, "isotope": "101Ru", "quadrupole_coupling_size_MHz": 25.1, "highest_NQR_line_MHz": 7.42}, "Al1": {"Vzz_1e21_V_per_m2": 0.31, "asymmetry": 0.58, "Vzz_axis": "along a", "isotope": "27Al", "quadrupole_coupling_size_MHz": 1.09, "highest_NQR_line_MHz": 0.309}, "Al2": {"Vzz_1e21_V_per_m2": 0.12, "asymmetry": 0.6, "Vzz_axis": "along c", "isotope": "27Al", "quadrupole_coupling_size_MHz": 0.428, "highest_NQR_line_MHz": 0.121}, "Al3": {"Vzz_1e21_V_per_m2": 0.1, "asymmetry": 0.13, "Vzz_axis": "along b", "isotope": "27Al", "quadrupole_coupling_size_MHz": 0.371, "highest_NQR_line_MHz": 0.111}}}, "ground_state": {"method": "r²SCAN", "program": "dft", "energy_above_hull_meV_per_atom": 4, "magnetic_order": "antiferromagnetic"}, "notes_on_the_results": {"notes": ["In 10²¹ V/m², Vzz comes out as −0.22 (asymmetry 0.86) at Fe. That isn't given as a value, since it changes much with the k-points.", "At Al2, a coarser mesh of k-points changes the gradient by 8%.", "By Löwdin's projections, Al1's p orbital along the axis of Vzz holds 0.72 electrons, and the two across it 0.76 each on average; Al2's p orbital along the axis of Vzz holds 0.71 electrons, and the two across it 0.75 each on average; Al3's p orbital along the axis of Vzz holds 0.73 electrons, and the two across it 0.72 each on average. These counts move charge from anions to cations, so they compare only between sites with like neighbours, and to about 0.03 electron. In our tests an imbalance of under 0.2 electron followed the gradient poorly.", "At Ru1 and Ru2, a coarser mesh of k-points may change the gradient by up to a quarter, or by 0.04 × 10²¹ V/m² where it is small.", "Where the asymmetry is near 1, Vzz's sign and axis say little."]}, "run_times": {"this_property": ["r²SCAN single point with electric field gradients, 2 runs (24 atoms, spin-polarised): 63 s (288 k-points) and 2.0 min (640 k-points) on 16 vCPUs (AMD EPYC).", "r²SCAN single point (24 atoms, 288 k-points, spin-polarised): 90 s on 16 vCPUs (AMD EPYC).", "Together these used 73 vCPU-minutes."]}}